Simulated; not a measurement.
{"formula": "ZrSn2", "space_group": "Fddd", "property": "core-level shift in X-ray photoemission", "of": {"line": "Zr 3d", "reference": "zirconium, in space group 194"}, "method": {"name": "r²SCAN without spin–orbit coupling, with a core electron lifted to the Fermi level on one atom in a supercell of 24 atoms, and the valence electrons relaxed (ΔSCF). Our own script subtracts the reference crystal's result", "program": "VASP 6.6.1", "known_error": "In our tests on 43 lines of metals it missed the measured shifts by 0.3 eV on average, and Pd's and Pt's in intermetallics were about 0.6 too high."}, "notes": ["A positive shift is a higher binding energy than the reference's. The initial-state part is from the level's depth in the ground state, and the screening part is positive where the hole is screened less well than in the reference. Satellites, vibrations and surfaces are left out.", "The level's depth is from the crystal's own cell, and the screening part from two runs of the supercell with the same settings, with the hole and without. There the hole's atom is a species of its own, and the others may have softer PAW files.", "The reference was calculated at its measured structure."], "caution": "The crystal's structure or ground state is in some doubt; see the notes after the results.", "values": {"binding_energy_from_the_fermi_level_eV": 179.15, "binding_energy_shift_eV": 0.35, "initial_state_part_eV": 0.41, "screening_part_eV": -0.06, "counted_from": "the Fermi level", "reference_counted_from": "the Fermi level"}, "structure": {"origin_choice": 2, "cell": {"a": 5.692, "b": 9.658, "c": 9.952}, "sites": [["Zr", "8a", 0.125, 0.125, 0.125], ["Sn", "16f", 0.125, 0.456, 0.125]], "relaxed_in": "r²SCAN", "starting_structure": "a calculated one from the Materials Project"}, "ground_state": {"method": "r²SCAN", "program": "our DFT code", "energy_above_hull_meV_per_atom": 0, "magnetic_order": "none"}, "notes_on_the_results": {"notes": ["The remaining notes are on the crystal's structure and ground state.", "Learned potentials relaxed some other structures of this formula and put them higher, and DFT didn't calculate them, so one may still be lower."]}, "run_times": {"this_property": ["VASP, r²SCAN ground state with its core levels, 2 runs: 45 s (2 atoms, 5,733 k-points) and 79 s (6 atoms, 9×9×9 k-mesh) on 16 vCPUs (AMD EPYC).", "VASP, r²SCAN ΔSCF core-level binding energy from a ground state and a core-hole run, 2 runs (48 k-points): 2.6 min (24 atoms) and 9.2 min (36 atoms) on 16 vCPUs.", "Together these used 3.7 vCPU-hours.", "Its runs, timed or not, include those on its reference."]}}